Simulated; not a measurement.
{"formula": "Ba4CaMo3O12", "space_group": "Immm", "property": "altermagnetism and spin splitting", "method": {"name": "r²SCAN+U (U = 2.7 eV on Mo)", "program": "dft", "known_error": "Its classing of a given order agreed with a second analysis for all 137 antiferromagnets in our tests, so it is as sure as the calculated order and structure."}, "notes": ["The remaining notes are on the crystal's structure and ground state.", "The gap in r²SCAN+U may be too narrow, but a U on Mo or W can also open a gap in a crystal that is really a metal.", "r²SCAN+U can choose the wrong magnetic order, or give one to a crystal that really has none.", "With a U, an order of the d orbitals can distort a crystal far more than it really does."], "structure": {"cell": {"a": 8.214, "b": 8.302, "c": 8.314}, "sites": [["Ba", "8k", 0.25, 0.25, 0.25], ["Ca", "2a", 0, 0, 0], ["Mo", "2b", 0, 0.5, 0.5], ["Mo", "2c", 0.5, 0.5, 0], ["Mo", "2d", 0.5, 0, 0.5], ["O", "4e", 0.2728, 0, 0], ["O", "4f", 0.2485, 0.5, 0], ["O", "4g", 0, 0.2742, 0], ["O", "4h", 0, 0.2563, 0.5], ["O", "4i", 0, 0, 0.2649], ["O", "4j", 0.5, 0, 0.2513]], "relaxed_in": "r²SCAN+U (U = 2.7 eV on Mo)", "starting_structure": "a calculated one from the Alexandria database"}, "values": {"is_altermagnet": false, "largest_spin_moment_within_a_sphere_μB": 1.0}, "ground_state": {"method": "r²SCAN+U", "program": "dft", "energy_above_hull_meV_per_atom": 18, "magnetic_order": "antiferromagnetic"}, "notes_on_the_results": {"notes": ["In the calculated order, spins are parallel out to 4.11 Å, and opposed in all of the Mo2–Mo3 pairs at 5.87 Å and in all of the Mo2–Mo2 pairs at 7.17 Å. That leaves out the Mo atoms with smaller moments. An element's sites are numbered as they come in the structure. The real crystal's pattern can be another.", "It isn't an altermagnet, since a translation takes one spin's atoms to the other's, which makes the two spins' bands the same at every k-point. None of the orders that were searched is one.", "The remaining notes are on the crystal's structure and ground state.", "The crystal's structure is within 0.1 Å of space group I4/mmm.", "The crystal's relaxation began in space group Im-3m with 20 atoms in the primitive cell, and didn't keep that symmetry."]}}